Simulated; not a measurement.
{"formula": "LaPtSiN", "space_group": "P4/nmm", "property": "optical response and colour of a metal", "method": {"name": "r²SCAN", "program": "dft", "known_error": "In our tests on 21 metals, its reflectance near 633 nm missed the measured one by 4 percentage points in the median, but by 19 to 28 in copper, TiN and AuAl₂, and in an earlier test by 38 in VN."}, "notes": ["The spectrum is that of independent particles, without local fields or spin–orbit coupling. The free electrons' damping isn't calculated, but taken as 0.1 eV. The transitions between bands are smeared by 0.1 eV, and their lifetimes, which would smooth peaks and dips, are left out.", "A reflectance is a flat surface's at normal incidence, and the colour is that of its mirror reflection in daylight. They and ε are means over polarisations. The film is free-standing and has that mean ε, and the sunlight is AM1.5G. The sphere is far smaller than the wavelength, and a value for a range is a mean over photon energy.", "r²SCAN misplaces the f levels of La, so the transitions from or to them are unreliable.", "The lowest plasmon is taken as the first energy at which ε₁ rises through zero with an ε₂ under 2, or under 5 if that zero is sharp. The strongest peak of energy loss can lie far higher. Over 8 eV ε₁ often grazes zero, so the plasmon can be many eV wide, and another zero could have counted. Its energy hasn't been tested against measurement."], "structure": {"origin_choice": 2, "cell": {"a": 3.972, "c": 8.492}, "sites": [["La", "2c", 0.25, 0.25, 0.3452], ["Pt", "2a", 0.75, 0.25, 0], ["Si", "2c", 0.25, 0.25, 0.8353], ["N", "2c", 0.25, 0.25, 0.631]], "relaxed_in": "r²SCAN", "starting_structure": "a calculated one from the Alexandria database"}, "values": {"unscreened_plasma_energy_of_free_electrons_eV": 3.5, "least_unscreened_plasma_energy_over_polarisations_eV": 3.42, "polarisation_of_plasmon_and_onset": "none, as they are those of the mean ε", "lowest_plasmon_eV": 14.4, "interband_onset_eV": null, "reflectance_percent": {"450 nm": 29, "550 nm": 31, "633 nm": 31, "650 nm": 30}, "permittivity_at_633_nm": {"ε1": 5.6, "ε2": 7.7}, "interband_ε2": {"0.5 eV": 24, "0.75 eV": 14, "1 eV": 13, "1.25 eV": 7.9, "1.5 eV": 6.3, "2 eV": 7.7, "3 eV": 7.0, "5 eV": 7.6}, "colour_CIELAB": {"L*": 62, "a*": 0, "b*": 2, "C*": 2}, "sunlight_absorbed_by_an_opaque_piece_percent": 61, "daylight_through_a_10_nm_film_percent": 49, "width_of_hyperbolic_range_eV": 0.0, "absorption_of_a_small_sphere_in_water_um2_per_um3": {"400 to 700 nm": 14, "700 to 1350 nm": 12}, "mean_interband_ε2_from_800_to_2500_nm": 12}, "ground_state": {"method": "r²SCAN", "program": "dft", "energy_above_hull_meV_per_atom": 20, "magnetic_order": "none"}, "notes_on_the_results": {"notes": ["The free electrons' plasma energy is 3.50 eV (3.4 across c and 3.6 along c). The mean ε₁ first rises through zero at 1.35 eV, but with an ε₂ of 7.6 that is too damped to count as a plasmon. The lowest zero that is sharp, or has little loss, is the plasmon at 14.40 eV.", "Up to 8 eV, the mean ε₂ of the transitions between bands has a local peak of 8.2 at 5.8 eV. It is already over 1 at 0.3 eV, the lowest energy that is looked at, so no onset is given. A clear window, in which it stays under 1 just above the plasmon, is looked for only where the plasmon lies under 5 eV.", "At 633 nm, depending on the polarisation, it reflects 29% across c and 35% along c, a contrast of 6 points.", "Between 0.5 and 5 eV, a small sphere of it in water absorbs with its most prominent peak at 1.33 eV, where its cross-section for each volume is 15 μm² per μm³ and ε is −1.4 + 8.2i for the polarisation that absorbs most. By 5 eV that cross-section has risen further, to 36. The sphere's plasmon needs ε₁ near −3.5 and a small ε₂.", "From 6.66 eV to 6.89 eV, ε₁ is negative for one polarisation and positive for another, and that is the widest of several such stretches. But to count as hyperbolic it has to be larger in size than ε₂ in both, and no such range is 0.05 eV wide. Within that stretch it comes nearest at 6.76 eV, where ε is 1.3 + 6.7i across c and −0.78 + 6.1i along c."]}, "run_times": {"this_property": ["r²SCAN single point with independent-particle optics (8 atoms, 432 k-points, 115 bands, k·p interpolation between the k-points): 76 s on 4 vCPUs (AMD EPYC)."]}}